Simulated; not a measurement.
{"formula": "BaGaSb", "space_group": "P3m1", "property": "orbital make-up of the electronic states", "method": {"name": "r²SCAN+rVV10, with Löwdin's projections of the states", "program": "our DFT code", "known_error": "In our tests on 61 crystals, our DFT code and VASP agreed within 0.05 eV on a centre and 1 point on a share nine times in ten, but another choice of orbitals often changes a share by 10 to 60% of itself, and typically moves a centre by 0.1 eV, or by 0.3 for an early metal's d and 0.7 for a metal's p."}, "notes": ["Our DFT code projects the states on free atoms' orbitals, made orthogonal by Löwdin's method, and our own script averages over energy, so counts and shares are approximate.", "A shell's centre is the mean energy of the middle 80% of its filled states, over all its element's atoms, and its marks are the means around their 10% and 90% points. Its count includes its share of the bonds, so a formally empty shell has one too.", "Energies are from the valence-band top, and states are counted down to −17 eV. A shell may have gaps between its marks, so its centre is a mean and needn't be a level. Weight in a distant band can pull a mark far out, and the centre too.", "The shares of the highest filled and the lowest empty state are means over any states that are degenerate with them. Those within 0.3 eV can differ, since a flatter band nearby can outweigh that state.", "The rest of the states lies in shells that aren't named, such as most elements' outer s, or in no orbital, as between the atoms. Most metals' empty p shells aren't projected on, so their neighbours' counts and shares take in part of that weight.", "The empty d shell of Ba is projected on for the shares, and not for the counts.", "The d shell of Ba is wide enough to take in part of the neighbours' states, so its weight in the filled states can be too high.", "These states are calculated without spin–orbit coupling, which would split Ba 5p and Sb 5p."], "caution": "The crystal's structure or ground state is in some doubt; see the notes after the results.", "structure": {"cell": {"a": 4.557, "c": 5.302}, "sites": [["Ba", "1a", 0, 0, 0], ["Ga", "1b", "1/3", "2/3", 0.3628], ["Sb", "1c", "2/3", "1/3", 0.5585]], "relaxed_in": "r²SCAN+rVV10", "starting_structure": "a calculated one from the Alexandria database"}, "values": {"filled_shells": {"Ba 5p": {"electrons_per_atom": 5.9, "centre_eV": -13.87, "lower_mark_eV": -14.1, "upper_mark_eV": -13.3}, "Ga 4s": {"electrons_per_atom": 1.5, "centre_eV": -5.74, "lower_mark_eV": -9.6, "upper_mark_eV": -1.2}, "Ga 4p": {"electrons_per_atom": 2.3, "centre_eV": null, "lower_mark_eV": null, "upper_mark_eV": -0.9}, "Sb 5s": {"electrons_per_atom": 1.6, "centre_eV": -9.43, "lower_mark_eV": -10.5, "upper_mark_eV": -5.7}, "Sb 5p": {"electrons_per_atom": 3.9, "centre_eV": -2.67, "lower_mark_eV": -6.0, "upper_mark_eV": -0.9}}, "shares_within_0.3_eV_of_the_valence_band_top_percent": {"Sb 5p": 43, "Ba 5d": 25, "Ga 4s": 16, "Ga 4p": 9, "Sb 5s": 3, "the rest": 4}, "shares_within_0.3_eV_of_the_conduction_band_bottom_percent": {"Ga 4p": 26, "Sb 5p": 24, "Ba 5d": 19, "Ga 4s": 14, "Sb 5s": 11, "the rest": 6}, "shares_of_the_highest_filled_state_percent": {"Sb 5p": 49, "Ga 4s": 22, "Ba 5d": 19, "Sb 5s": 4, "Ga 4p": 2, "the rest": 4}, "shares_of_the_lowest_empty_state_percent": {"Ga 4p": 29, "Sb 5p": 24, "Ba 5d": 15, "Ga 4s": 15, "Sb 5s": 12, "the rest": 6}}, "ground_state": {"method": "r²SCAN+rVV10", "program": "our DFT code", "energy_above_hull_meV_per_atom": 60, "magnetic_order": "none"}, "notes_on_the_results": {"notes": ["Part of Ga 4p lies far down, among the s bands, which pull its lower mark down to −10.5 eV, and can pull its centre too, which comes out at −3.09 eV, so neither is given as a value.", "The highest energy at which Ba 5p holds most of the states is −13.63 eV, and the next band begins 2.80 eV above that.", "The remaining notes are on the crystal's structure and ground state.", "In r²SCAN+rVV10, a gap as narrow as this crystal's is often half the real one, or less."]}, "run_times": {"this_property": ["Our DFT code, r²SCAN+rVV10 single point with density of states, 2 runs (3 atoms, 384 k-points, 2,156-point k-mesh for the density of states): 21 to 28 s each on 4 vCPUs (AMD EPYC).", "Of these, the runs added for the analysis of the shells (methods run: r²SCAN+rVV10) used 1.9 vCPU-minutes.", "Of these, the runs added for the analysis of the band edges (methods run: r²SCAN+rVV10) used 84 vCPU-seconds.", "A calculation may also rest on runs that weren't added for it."]}}